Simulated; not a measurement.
{"material": "amorphous In₅₇Hf₂₅Al₁₈ oxide", "nominal_atomic_percent": {"Al": 6.86, "Hf": 9.52, "In": 21.71, "O": 61.9}, "how_its_cells_were_made": "The learned potential PET-MAD-S 1.6 cooled 6 melts of about 99 atoms (starting temperature 4000 to 4200 K) at 87 to 93 K/ps, with its pressure corrected to DFT's, to 45% of their starting temperature, and then to 300 K in a few ps. VASP, in r²SCAN+rVV10 without spin, then relaxed each glass's atoms and volume at 0 K. Springs kept the hot anions from pairing. So fast a quench leaves more disorder than a real glass has, and the composition may really crystallise or unmix.", "cell": "Number 3 of 6. One cell's values scatter about the glass's.", "atoms_in_the_cell": {"Al": 7, "Hf": 9, "In": 21, "O": 60}, "structure": {"method": "A learned potential's quench, last relaxed in r²SCAN+rVV10 by our DFT code.", "cubic_cell_side_angstrom": 10.787, "positions_angstrom": {"Al": [[5.61, 8.11, 2.78], [6.69, 0.03, 3.37], [4.37, 5.93, 3.34], [6.83, 7.85, 10.57], [10.17, 8.24, 2.45], [9.1, 4.5, 6.28], [0.42, 2.11, 6.35]], "Hf": [[10.24, 10.75, 4.64], [10.34, 9.61, 7.68], [6.93, 5.22, 9.02], [6.31, 1.62, 5.97], [6.92, 10.35, 8.66], [6.02, 4.95, 5.92], [9.53, 6.67, 10.29], [1.67, 4.01, 9.23], [4.87, 10.04, 0.22]], "In": [[5.32, 7.94, 7.17], [3.05, 3.66, 5.85], [2.4, 8.39, 4.62], [8.02, 5.78, 2.39], [0.74, 6.41, 7.55], [4.05, 1.33, 3.01], [1.6, 1.1, 10.65], [4.07, 6.54, 0.08], [10.73, 6.11, 4.51], [8.49, 2.64, 3.52], [2.87, 10.72, 6.84], [7.94, 8.25, 5.21], [6.73, 2.43, 0.63], [4.81, 2.25, 8.67], [1.12, 2.82, 2.99], [1.24, 8.91, 10.31], [9.26, 1.87, 8.53], [9.82, 3.54, 0.52], [3.48, 3.52, 0.8], [8.99, 0.03, 0.86], [1.35, 5.93, 1.68]], "O": [[6.05, 3.53, 9.72], [2.95, 10.17, 10.69], [4.26, 5.1, 4.86], [7.35, 1.42, 7.71], [6.84, 9.07, 3.59], [5.05, 2.72, 1.79], [8.55, 1.85, 10.5], [5.97, 6.23, 10.45], [5.38, 5.88, 7.68], [5.47, 8.83, 9.25], [6.96, 9.29, 6.92], [2.09, 1.94, 6.85], [0.02, 1.94, 4.64], [6.78, 3.24, 4.89], [9.78, 6.09, 6.45], [9.12, 4.46, 4.49], [1.23, 4.82, 3.55], [5.35, 8.2, 1.02], [8.95, 10.41, 8.77], [9.74, 9.11, 5.79], [1.45, 9.99, 8.25], [3.0, 2.32, 9.7], [10.04, 5.54, 1.33], [2.41, 1.68, 1.7], [5.12, 10.51, 2.16], [8.07, 0.72, 4.67], [1.44, 7.0, 5.76], [9.82, 9.93, 2.84], [10.65, 7.93, 8.82], [4.99, 3.19, 6.73], [2.23, 7.29, 0.27], [10.07, 3.26, 7.05], [7.32, 9.67, 10.68], [7.87, 3.8, 1.84], [0.94, 7.62, 3.1], [10.34, 0.67, 6.79], [0.07, 10.6, 0.03], [3.38, 4.83, 9.89], [8.06, 7.26, 0.94], [4.01, 7.7, 3.49], [1.94, 4.61, 7.31], [7.51, 0.99, 2.12], [8.67, 4.76, 9.94], [1.44, 10.24, 4.98], [6.05, 6.34, 2.93], [10.45, 8.08, 0.73], [2.87, 2.52, 4.18], [3.54, 5.41, 1.89], [1.36, 3.96, 0.71], [0.25, 2.49, 9.57], [5.41, 0.67, 4.48], [5.7, 0.81, 10.02], [6.54, 6.85, 5.59], [10.12, 2.19, 2.11], [7.6, 4.49, 7.17], [0.39, 5.52, 9.43], [3.69, 8.87, 6.29], [7.9, 7.18, 9.16], [4.88, 0.6, 7.34], [9.12, 7.25, 3.59]]}}, "density": {"method": "The volume that VASP's r²SCAN+rVV10 gave after the learned potential's quench.", "known_error": "It was 4% from the measured density (root mean square) in 45 oxide glasses and dense films.", "g_per_cm3": 6.83}, "thermal_conductivity": {"method": "Calculated by the harmonic theory of Allen and Feldman, in r²SCAN+rVV10 without spin, by our plane-wave PAW DFT code. That relaxed the cell's atoms again at its volume, to 0.003 eV/Å, and found its force constants by perturbation theory, at 500 eV and Γ. They were interpolated to 4×4×4 wavevectors, with the long-ranged forces of the Born charges. A mode's diffusivity sums its couplings to the others by the heat flux, and we gave that sum's delta function a Gaussian's standard deviation of 1.1 meV, which is four spacings of the lower half of the modes. The modes have Bose–Einstein statistics, and the structure is frozen at every temperature. Anharmonicity, the long free paths of sound waves, any electrons' heat and a film's interfaces are left out.", "known_error": "It usually reads low, and it failed its check on films. For about 55 bulk oxide glasses at room temperature, it gave a median 0.8 of the measured value, and 0.65 to 1.1 for eight in ten. About a quarter of those were measured as diffusivities, which we multiplied by our own heat capacities. For 19 oxide and nitride films the median was 0.8 too, but that range was 0.5 to 1.6, and it predicted the changes between one laboratory's films no better than assuming none. In–Zn and In–Ga–Zn oxides read 0.45 to 0.75, and no oxide of Hf or Zr could be checked. Other temperatures are nearly unchecked, and the cold values can be much lower still, as Si₃N₄'s was at 100 K.", "at_300_k_w_per_m_k": 0.763, "along_x_y_and_z_at_300_k_w_per_m_k": [0.771, 0.785, 0.734], "by_temperature_w_per_m_k": {"100 K": 0.403, "150 K": 0.541, "200 K": 0.641, "250 K": 0.713, "300 K": 0.763, "400 K": 0.827, "500 K": 0.862, "600 K": 0.883}}, "dielectric_response": {"method": "Perturbation theory in r²SCAN+rVV10 by our DFT code, on a shifted 2×2×2 mesh, with the ions' part from the harmonic modes at Γ. One soft mode can dominate that part in a cell.", "known_error": "These weren't themselves checked against measurements. In 356 oxide cells both constants were a median 2% above those of a method in VASP, whose static constant erred by about 25% against measured oxides. That one was 1.6 to 1.8 times too high for five of nine films with much La or Zr, and only 0.4 to 0.6 of the four highest measured constants, those of Nb₂O₅, SrTa₂O₆, LaLuO₃ and a bismuth borate.", "electronic_dielectric_constant": 3.98, "static_dielectric_constant": 15.6, "mean_born_charges_e": {"Al": 2.85, "Hf": 4.73, "In": 3.28, "O": -2.19}}, "run_times": ["r²SCAN+rVV10 relaxation, perturbation theory with a field and Allen–Feldman sums in our DFT code (97 atoms): 621 s on 16 vCPUs (AMD EPYC)."]}